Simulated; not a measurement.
{"formula": "CoAuSe4", "space_group": "P2/m", "property": "magnetic ground state among collinear orders", "method": {"name": "r²SCAN", "program": "dft", "known_error": "On metals of V to Ni other than oxides and halides in our tests, it told rightly whether a magnet has a net moment or is an antiferromagnet in 82 of 96, made strong magnets' net moments 14% too large on average, and gave moments to 13 of 22 that have no magnetic order. Its competing phases and elements may have used any of our builds. Put on one zero, their energies agreed within 0.13 meV per atom in nine of ten, but about one magnetic run in fifty ended in another state."}, "notes": ["The values leave out spin–orbit coupling."], "caution": "Some of these results are doubtful; see the notes after them.", "values": {"magnetic_order": "none", "kind_of_order_is_decided_in_this_method": true, "net_moment_μB_per_formula_unit": 0.0}, "structure": {"cell": {"a": 4.844, "b": 3.638, "c": 7.127, "beta": 91.76}, "sites": [["Co", "1a", 0, 0, 0], ["Au", "1f", 0, 0.5, 0.5], ["Se", "2m", 0.2069, 0, 0.3082], ["Se", "2n", 0.2902, 0.5, 0.901]], "relaxed_in": "r²SCAN", "starting_structure": "a calculated one from the Alexandria database"}, "ground_state": {"method": "r²SCAN", "program": "dft", "energy_above_hull_meV_per_atom": 0}, "notes_on_the_results": {"notes": ["No lower state came from starting with parallel or opposed spins.", "The ground state's bands, in r²SCAN, touch or overlap only slightly, and that functional can close a real gap."]}}